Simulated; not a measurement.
{"formula": "Sr2BiScO6", "space_group": "P2_1/c", "property": "point defect", "of": {"defect": "Mn on Sc's site"}, "method": {"name": "r²SCAN supercell at one k-point, searched from several starting structures in PBEsol, corrected for its size, and set against HSE06's band edges", "program": "VASP 6.6.1, with our DFT code for the band edges and the permittivity, and pydefect 0.10.1 for the correction", "known_error": "Twenty-nine levels of Ti to Cu, nearly all in tetrahedral semiconductors, were 0.2 eV from measured ones on average, but both in gaps of over 3.5 eV were 0.8 too high; formation energies were 0.5 eV off for Schottky and Frenkel pairs, nearly all in halides, and a like calculation of neutral oxygen vacancies was 0.8 eV off."}, "notes": ["Charges from +4 to −4 were calculated, in a supercell of 80 atoms whose images lie 11.6 Å apart. There, at one mean-value k-point, away from Γ, VASP relaxed 49 defect structures with PBEsol, and then, with r²SCAN, the best at each charge that the defect held. A relaxation stops, often at its first step in the second functional, once it is predicted to gain under 4 meV more in the first or 8 meV in the second, and that gain is counted. One that runs out of steps may have up to 50 meV left. The size correction (after Kumagai and Oba) uses a static permittivity of 19 to 22 by axis.", "Where Mn has a partly filled d or f shell, its levels are less sure, since r²SCAN misplaces such a shell.", "The remaining notes are on the crystal's structure and ground state.", "The gap in r²SCAN is typically 20 to 30% too narrow, by our tests."], "caution": "Some of these results are doubtful; see the notes after them.", "structure": {"cell": {"a": 5.784, "b": 5.827, "c": 10.031, "beta": 125.2}, "sites": [["Sr", "4e", 0.2572, 0.0334, 0.7501], ["Bi", "2a", 0, 0, 0], ["Sc", "2d", 0.5, 0, 0.5], ["O", "4e", 0.1758, 0.0187, 0.2499], ["O", "4e", 0.2512, 0.7135, 0.0391], ["O", "4e", 0.3257, 0.2134, 0.0391]], "relaxed_in": "r²SCAN", "starting_structure": "a calculated one from the Alexandria database"}, "values": {"host_band_gap_eV": 3.71, "stable_charges": [1, 0, -1, -2, -3, -4], "further_charges_may_be_stable": true, "transition_levels": [{"charges": "+1/0", "above_valence_band_eV": 2.36, "below_conduction_band_eV": 1.34}, {"charges": "0/-1", "above_valence_band_eV": 2.64, "below_conduction_band_eV": 1.07}, {"charges": "-1/-2", "above_valence_band_eV": 3.19, "below_conduction_band_eV": 0.52}, {"charges": "-2/-3", "above_valence_band_eV": 3.19, "below_conduction_band_eV": 0.52}, {"charges": "-3/-4", "above_valence_band_eV": 3.25, "below_conduction_band_eV": 0.46}], "formation_energy_with_fermi_level_at_valence_band_top_eV": {"+1": -0.94, "0": 1.43, "-1": 4.06, "-2": 7.25, "-3": 10.43, "-4": 13.68}, "formation_energy_with_fermi_level_in_mid_gap_eV": 0.91, "growth_for_these_energies": {"favours_the_defect": "most", "chemical_potentials_from_elements_at_0_K_eV": {"Mn": -4.59, "Sc": -8.01}, "in_equilibrium_with": ["O₂ gas at 1000 K and 1 bar", "solid SrBi₂O₄ from the Materials Project", "solid SrMnO₃ from the Materials Project", "solid Sr₇Mn₄O₁₅ from the Materials Project"]}, "unpaired_electrons": {"+1": 3, "0": 4, "-1": 5, "-2": 4, "-3": 3, "-4": 4}, "capture_of_a_carrier": {"charge_before": 0, "captures": "hole", "zero_phonon_line_eV": 2.36, "relaxation_energy_eV": 0.66, "mean_phonon_energy_meV": 67, "huang_rhys_factor": null, "classical_barrier_to_nonradiative_capture_eV": null, "emission_peak_if_radiative_eV": 1.7, "emission_width_at_300_K_eV": 0.53}}, "ground_state": {"method": "r²SCAN", "program": "our DFT code", "energy_above_hull_meV_per_atom": 0, "magnetic_order": "none"}, "notes_on_the_results": {"notes": ["Aligned by the mean electrostatic potential, HSE06's valence-band top lies 0.75 eV below r²SCAN's, and its conduction-band bottom 0.35 eV above r²SCAN's, whose gap is 2.60 eV with the supercell's settings. These values leave out spin–orbit coupling, which widens the ground state's gap by 0.04 eV. Unless it is said below, a deep level stays put while those edges move, so its depth changes by that edge's shift.", "At a charge of +3, with three unpaired electrons and 61% of the atoms' spin on one Mn, it has 6 O at 1.89 to 1.93 Å, where Sc had 6 O at 2.10 Å. At a charge of +1, with three unpaired electrons and 97% of the atoms' spin on one Mn, it has 6 O at 1.96 Å, where Sc had 6 O at 2.10 Å. At a charge of 0, with four unpaired electrons and 90% of the atoms' spin on one Mn, it has 6 O at 1.97 to 2.08 Å, where Sc had 6 O at 2.10 Å. At a charge of −1, with five unpaired electrons and 84% of the atoms' spin on one Mn, it has 6 O at 2.07 Å, where Sc had 6 O at 2.10 Å. At a charge of −2, with four unpaired electrons and 85% of the atoms' spin on one Mn, it has 6 O at 1.85 to 2.10 Å, where Sc had 6 O at 2.10 Å.", "At a charge of 0 the defect can capture a hole from the valence-band top, which frees 2.36 eV. The atoms then move, by 1.7 amu^½ Å in mass-weighted distance, and give 0.66 eV to phonons, so the emission peaks at 1.70 eV. Of that relaxation, 0.29 eV is the correction for the cell's size, mostly for the ions' polarisation beyond it. The motion and its forces are only those within the cell. By the forces that set off that motion, the phonons' mean energy is 67 meV. That makes the band 0.50 eV wide at half its height in the cold, and 0.53 eV at 300 K. The classical barrier to capture and the Huang–Rhys factor are too sensitive to the small forces that were left on the initial structure to be given. Any error in HSE06's gap passes into these energies. Stiff modes rule the phonons' mean energy, so a Huang–Rhys factor made from it would be a lower bound. This isn't the light of a transition within Mn's own d or f shells, which wasn't calculated. The hole is taken from its band's edge, though by this method it first traps itself in this crystal, by 0.48 eV, which would lower the zero-phonon line by as much. In our tests in GaN, this method's emission peaks were 0.15 to 0.9 eV too low.", "The charge +2 misses being stable by 0.65 eV. But its hole is taken to move with the valence-band top from r²SCAN to HSE06, which adds 0.75 eV, while those at +3 aren't, in much the same structure. So it may be stable, and its energy and levels aren't settled. Whether a charge more positive than +1 is stable isn't known, since that turns on an energy that this method can't give.", "These numbers aren't settled, and are only for information. With the Fermi level at the valence-band top, the formation energy came out at −1.52 eV at a charge of +4, −1.85 eV at +3 and −0.74 eV at +2. Counted from the valence-band top, the runs put the level (+3/+1) at 0.46 eV.", "O₂ is taken as no richer than at 1000 K and 1 bar, and all else is at 0 K. Elemental Mn is taken as antiferromagnetic, body-centred cubic δ-Mn. That came out below α-Mn, the real form at room temperature, in the collinear magnetic orders that we calculated. With the Fermi level less than 0.94 eV above the valence-band top, or less than 0.28 eV below the conduction-band bottom, its energy is below zero, so it would form until it had pushed the Fermi level back.", "By this method, the last electron at a charge of −2, −3 and −4 is bound hardly more deeply, if at all, than one that traps itself in the perfect crystal, which gains 0.53 eV with its self-interaction avoided. So it may belong or pass to the host, and those charges may not be stable. The charges −2 and −3 are stable by 0.03 eV at most, which is within this method's error, so they may not all be stable. Its structure at a charge of −3 and −4 isn't described here, and may differ by bonds that are broken or made. Only the nearest neighbours are listed, so longer bonds may be left out. In such a compound of Bi, HSE06's gap may be too wide as well as too narrow, and the levels' depths err with it. The edges' error also passes into the formation energies of charged states, and of those with a shallow or localised carrier."]}, "run_times": {"this_property": ["Our DFT code, r²SCAN single point (20 atoms, 36 k-points): 10 s on 4 vCPUs (Intel Xeon).", "Our DFT code, HSE06 single point with band energies (20 atoms, 36 k-points, bands at 5 k-points): 91 s on 16 vCPUs (Intel Xeon).", "Our DFT code, r²SCAN single point with band energies (20 atoms, 64 k-points, bands at 4 k-points): 52 s on 4 vCPUs (Intel Xeon).", "Our DFT code, r²SCAN DFPT Γ-point phonons, permittivity and Born charges with their ground state (20 atoms, 60 k-points, 144-point k-mesh for the field's response in a reduced basis): 12 min on 16 vCPUs (Intel Xeon).", "pydefect, finite-size charge corrections, 57 runs: 2 to 7 s each on 4 vCPUs (AMD EPYC), summing to 2.3 min.", "Its runs, timed or not, include those on the perfect crystal, and any on an element, but not those behind its hull of competing phases."]}}